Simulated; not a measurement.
{"subject": "A step of wet etching: the Si–N bond of Si(NH₂)₃–NH₂, attacked in water by H₃O⁺ (hydrolysis), with 3 further water molecules", "context": "The cluster is a free molecule that stands for one site of silicon nitride, with no lattice to hold it. The etchant is met in acid baths. Clusters and etchants are crossed systematically, so this needn't be a workable etch, and one step's rate isn't a film's etch rate.", "cluster_smiles": "N[Si:1](N)(N)[NH2:2]", "etchant_smiles": "[OH3+:3]", "numbered_atoms": "1 is the centre, 2 leaves it, and 3 or an atom like it attacks. Protons on N, O, S and halogens are free to move, so the names are of the starting forms.", "total_charge": 1, "method": {"search": "A learned potential (OrbMol-v2), with a correction for the solvent that we fitted to DFT, searched at random for the complexes, intermediates and saddles, with protons passing directly or by way of the other molecules. It kept only paths on which the named etchant breaks the named bond, though a water may bind the centre too, and which leave the cluster's other bonds whole. So an attack by another of the molecules, on another bond or on a capping group may be faster. Most of that search ran on a quicker network that we taught to copy the potential, which then refined the lowest. All structures are closed shells, so no path by way of radicals, or of the solid's own electrons and holes, was searched.", "structures_and_vibrations": "B3LYP-D4 in PySCF, in a C-PCM continuum of water with SMD's radii (but at least 2 Å for metals), then converged the lowest candidates, followed each saddle downhill to both its ends by relaxations in short steps, and gave the vibrations, by differences of its forces. Its basis is def2-SVP on H to F, and def2-TZVP on heavier atoms without the main groups' f functions, with diffuse functions on N, chalcogens and halogens. Every structure, vibration and energy here is from DFT or beyond. ", "energies": "Final energies are single points by PySCF, in the def2-TZVPD basis with density fitting, in SMD's continuum of water at 25 °C, with SMD18's radii for Br and I and at least 2 Å for each metal. Elements past Kr have def2's scalar-relativistic core potentials, and there is no other relativity, no spin–orbit coupling and no counterpoise correction. The second continuum is C-PCM, with 1.2 times the van der Waals radii (1.32 Å for H, and at least 2.4 Å for metals) and no surface tensions. The values in a vacuum are on the same structures. There most ions with two or more negative charges don't bind their last electrons, which only the basis holds in. CCSD(T) is a composite estimate of its basis limit in a vacuum, with ωB97M-V's solvation energy added: Hartree–Fock in quadruple zeta, MP2's correlation extrapolated from triple and quadruple zeta (both by PySCF), and Psi4's DLPNO-CCSD(T) less its local MP2 in triple zeta, with its normal cut-offs, but for a tight one on pairs and looser ones on triples. The bases are jun-cc-pV(n+d)Z for H, B to F and Al to Cl, cc-pwCVnZ for the d block, and aug-cc-pwCVnZ less its highest diffuse shell for the heavier p block, with core potentials from Cu on. The d block's outer cores and the heavier p block's d shells are correlated, and other cores are frozen. On 14 small reactions of ours, the local approximation was 0.014 eV (0.6% of their mean size) from canonical CCSD(T) on average, and at most 0.04 eV (3%), and bound every complex a little too weakly.", "charges_and_bond_orders": "Charges, Wiberg's bond orders (both in intrinsic atomic orbitals) and frontier levels are ωB97M-V's in SMD. Atoms are numbered by their lines in that point's own structure, and angles are in degrees.", "free_energies": "A free energy adds to each method's energy the zero-point and thermal terms of a rigid rotor and harmonic oscillator, with Grimme's free-rotor entropy for soft modes, at 1 mol/L. Each state is the lowest arrangement that was found for it, with no symmetry number or entropy of conformers, so values are for one bond. Changes of conformer and of hydrogen bonds, the moves of protons away from an intermediate's centre or within the reactants' and products' complexes, and a metal's uptake of water are all taken to be fast.", "barriers_and_rates": "The barrier is the largest rise in free energy along the path, from the separate reactants, their complex, or any intermediate that is reached before that rise's top. B3LYP-D4, with estimated thermal terms, judges which minima off the path are so reached. But where such a minimum seemed deep enough to raise the barrier, and its way in lay within about 30 kJ/mol of that top, ωB97M-V at 25 °C settles it for all methods. Every method's barrier is along the path that is lowest by ωB97M-V, which needn't be its own lowest. Rates are Eyring's, with no tunnelling or recrossing. The continuum is that of pure water at 25 °C at every temperature, which is a rough stand-in for a hot or concentrated bath, and its own entropy is counted in the energy. Bringing molecules together costs a gas's entropy here, so a barrier from the separate reactants probably grows too fast with temperature, by roughly 15 kJ/mol in 100 K, and these rates give no reliable activation energy."}, "known_errors": "These calculations missed their check against measurements, in every method. On 31 measured rates of molecules in water, ωB97M-V's barriers are 13 kJ/mol (17%) off on average, which is over a hundredfold in rate. It orders 49 of 53 clearly different pairs of molecules' rates rightly, but its differences are about as far off as the measured ones are large. Against 19 etch rates of Si, Ge and their compounds, each taken as one site's barrier, it's 27 kJ/mol (30%) off, and orders only 16 of 21 clear pairs rightly, so it doesn't predict selectivities. Its 22 activation energies are 30 kJ/mol (51%) too low on average. No molecule tested an oxidation, fluoride's attack on Si, or any bond of Si or Ge but Si–O, and nothing tested HfO₂, ZrO₂, a low-k film or any III–V compound but AlN. For Si–N bonds, ωB97M-V's barriers are 38 kJ/mol (40%) too low on average against six etch rates of silicon nitride, and they wrongly make it faster than silica in dilute HF. Water's own path also runs in such a bath, so a barrier above water's doesn't mean that this etchant slows the step. In our own tests, three new searches in place of the one, with an earlier and less thorough way of following them up, moved 102 barriers by 4 kJ/mol (6%) on average, 13 of them by over 10, and by at most 26. Converging and vibrating the structures again in a triple-zeta basis on every atom moved 21 smaller cases' barriers by 1.2 kJ/mol (1.4%) on average, and by at most 4. The forces leave out the grid's response. Adding it, on a finer grid, moved 34 structures' free energies by 0.3 kJ/mol on average (0.4% of a typical barrier), and by at most 3.", "separate_reactants": {"about": "The zero of every level is the cluster alone at 1 mol/L, and the etchant together with its waters at 1 mol/L, each in the continuum.", "cluster": {"centre": "Si2", "centre's_charge": 1.73, "centre's_neighbours": [{"atoms": "Si2–N5", "group": "NH₂, which leaves", "length_ang": 1.724, "bond_order": 0.8, "charge": -1.06, "hydrogen_bonds_accepted": 0}, {"atoms": "Si2–N1", "group": "NH₂", "length_ang": 1.724, "bond_order": 0.8, "charge": -1.06, "hydrogen_bonds_accepted": 0, "angle_from_the_leaving_atom": 103}, {"atoms": "Si2–N3", "group": "NH₂", "length_ang": 1.724, "bond_order": 0.8, "charge": -1.06, "hydrogen_bonds_accepted": 0, "angle_from_the_leaving_atom": 103}, {"atoms": "Si2–N4", "group": "NH₂", "length_ang": 1.724, "bond_order": 0.8, "charge": -1.06, "hydrogen_bonds_accepted": 0, "angle_from_the_leaving_atom": 123}], "highest_filled_eV": -9.204, "lowest_empty_eV": 0.841}, "etchant_with_its_waters": {"molecules": "H₃O⁺ + 3 H₂O", "highest_filled_eV": -12.24, "imaginary_modes_counted_as_real_per_cm": ["30i"]}}, "mechanism": "associative: the centre takes a new group, and the bond breaks afterwards", "lowest_path_found": [{"point": "the reactants' complex", "molecules": "SiH₉N₄⁺ + 4 H₂O", "free_energy_at_25_C_kJ_per_mol": {"ωB97M-V": -26.4, "PBE0-D3(BJ)": -36.7, "r²SCAN-D4": -32.6, "LC-ωPBE-D3(BJ)": -30.6, "CCSD(T)": -25.6, "ωB97M-V in C-PCM": -29.5}, "energy_without_thermal_terms_by_ωB97M-V_kJ_per_mol": -93.2, "centre": "Si2", "centre's_charge": 1.78, "centre's_neighbours": [{"atoms": "Si2–N5", "group": "NH₃, which leaves", "length_ang": 1.83, "bond_order": 0.57, "charge": -0.81, "hydrogen_bonds_accepted": 0}, {"atoms": "Si2–N1", "group": "NH₂", "length_ang": 1.681, "bond_order": 0.91, "charge": -1.04, "hydrogen_bonds_accepted": 0, "angle_from_the_leaving_atom": 113}, {"atoms": "Si2–N3", "group": "NH₂", "length_ang": 1.717, "bond_order": 0.81, "charge": -1.01, "hydrogen_bonds_accepted": 1, "angle_from_the_leaving_atom": 102}, {"atoms": "Si2–N4", "group": "NH₂", "length_ang": 1.717, "bond_order": 0.81, "charge": -1.01, "hydrogen_bonds_accepted": 1, "angle_from_the_leaving_atom": 102}]}, {"point": "saddle 1", "what": "Between the two ends of its descents, Si2–O8 forms.", "unstable_mode_per_cm": "110i", "that_mode_mostly_changes": ["Si2–O8"], "free_energy_at_25_C_kJ_per_mol": {"ωB97M-V": -3.5, "PBE0-D3(BJ)": -6.1, "r²SCAN-D4": -6.4, "LC-ωPBE-D3(BJ)": -3.6, "CCSD(T)": 1.3, "ωB97M-V in C-PCM": -6.3}, "energy_without_thermal_terms_by_ωB97M-V_kJ_per_mol": -79.6, "centre": "Si2", "centre's_charge": 1.76, "centre's_neighbours": [{"atoms": "Si2–N5", "group": "NH₃, which leaves", "length_ang": 1.906, "bond_order": 0.49, "charge": -0.77, "hydrogen_bonds_accepted": 0}, {"atoms": "Si2–N1", "group": "NH₂", "length_ang": 1.722, "bond_order": 0.81, "charge": -1.01, "hydrogen_bonds_accepted": 1, "angle_from_the_leaving_atom": 95}, {"atoms": "Si2–N3", "group": "NH₂", "length_ang": 1.72, "bond_order": 0.82, "charge": -1.01, "hydrogen_bonds_accepted": 1, "angle_from_the_leaving_atom": 95}, {"atoms": "Si2–N4", "group": "NH₂", "length_ang": 1.702, "bond_order": 0.83, "charge": -1.06, "hydrogen_bonds_accepted": 0, "angle_from_the_leaving_atom": 101}, {"atoms": "Si2–O8", "group": "OH₂", "length_ang": 2.403, "bond_order": 0.17, "charge": -0.76, "hydrogen_bonds_accepted": 0, "angle_from_the_leaving_atom": 171}]}, {"point": "intermediate 1", "what": "an adduct", "molecules": "SiH₁₁N₄O⁺ + 3 H₂O", "free_energy_at_25_C_kJ_per_mol": {"ωB97M-V": -17.5, "PBE0-D3(BJ)": -23.7, "r²SCAN-D4": -26.6, "LC-ωPBE-D3(BJ)": -21.5, "CCSD(T)": -14.8, "ωB97M-V in C-PCM": -17.6}, "energy_without_thermal_terms_by_ωB97M-V_kJ_per_mol": -101.2, "note": "It's the same molecule as intermediate 3, but for its conformer and any protons away from the centre, with a like group named as the one that leaves. So no saddle need be crossed between them.", "centre": "Si2", "centre's_charge": 1.72, "centre's_neighbours": [{"atoms": "Si2–N5", "group": "NH₃, which leaves", "length_ang": 1.962, "bond_order": 0.46, "charge": -0.76, "hydrogen_bonds_accepted": 0}, {"atoms": "Si2–N1", "group": "NH₂", "length_ang": 1.751, "bond_order": 0.74, "charge": -1.01, "hydrogen_bonds_accepted": 1, "angle_from_the_leaving_atom": 90}, {"atoms": "Si2–N3", "group": "NH₂", "length_ang": 1.749, "bond_order": 0.75, "charge": -1.01, "hydrogen_bonds_accepted": 1, "angle_from_the_leaving_atom": 91}, {"atoms": "Si2–N4", "group": "NH₂", "length_ang": 1.714, "bond_order": 0.83, "charge": -1.04, "hydrogen_bonds_accepted": 0, "angle_from_the_leaving_atom": 92}, {"atoms": "Si2–O8", "group": "OH₂", "length_ang": 1.938, "bond_order": 0.38, "charge": -0.7, "hydrogen_bonds_accepted": 0, "angle_from_the_leaving_atom": 179}]}, {"point": "saddle 2", "what": "Between the two ends of its descents, H21 moves from O7 to N3, H24 moves from O8 to O9 and H25 moves from O9 to O7.", "unstable_mode_per_cm": "232i", "that_mode_mostly_changes": ["O7–H25", "O9–H25", "O8–H24"], "free_energy_at_25_C_kJ_per_mol": {"ωB97M-V": -4.8, "PBE0-D3(BJ)": -18.1, "r²SCAN-D4": -25.1, "LC-ωPBE-D3(BJ)": -11.6, "CCSD(T)": 0.1, "ωB97M-V in C-PCM": -5.2}, "energy_without_thermal_terms_by_ωB97M-V_kJ_per_mol": -84.8, "centre": "Si2", "centre's_charge": 1.72, "centre's_neighbours": [{"atoms": "Si2–N5", "group": "NH₃, which leaves", "length_ang": 2.042, "bond_order": 0.39, "charge": -0.77, "hydrogen_bonds_accepted": 0}, {"atoms": "Si2–N1", "group": "NH₂", "length_ang": 1.763, "bond_order": 0.72, "charge": -1.0, "hydrogen_bonds_accepted": 1, "angle_from_the_leaving_atom": 87}, {"atoms": "Si2–N3", "group": "NH₂", "length_ang": 1.772, "bond_order": 0.71, "charge": -1.0, "hydrogen_bonds_accepted": 1, "angle_from_the_leaving_atom": 88}, {"atoms": "Si2–N4", "group": "NH₂", "length_ang": 1.721, "bond_order": 0.82, "charge": -1.04, "hydrogen_bonds_accepted": 0, "angle_from_the_leaving_atom": 88}, {"atoms": "Si2–O8", "group": "OH", "length_ang": 1.791, "bond_order": 0.53, "charge": -0.85, "hydrogen_bonds_accepted": 1, "angle_from_the_leaving_atom": 177}], "other_changing_bonds": [{"atoms": "N3–H21", "length_ang": 1.731, "bond_order": 0.15}, {"atoms": "O7–H25", "length_ang": 1.349, "bond_order": 0.31}, {"atoms": "O8–H24", "length_ang": 1.437, "bond_order": 0.25}, {"atoms": "O9–H24", "length_ang": 1.064, "bond_order": 0.59}, {"atoms": "O9–H25", "length_ang": 1.11, "bond_order": 0.53}]}, {"point": "intermediate 2", "what": "an adduct", "molecules": "SiH₁₁N₄O⁺ + 3 H₂O", "free_energy_at_25_C_kJ_per_mol": {"ωB97M-V": -91.0, "PBE0-D3(BJ)": -94.0, "r²SCAN-D4": -98.1, "LC-ωPBE-D3(BJ)": -94.7, "CCSD(T)": -92.2, "ωB97M-V in C-PCM": -94.3}, "energy_without_thermal_terms_by_ωB97M-V_kJ_per_mol": -176.2, "note": "It's the same molecule as intermediate 4, but for its conformer and any protons away from the centre, with a like group named as the one that leaves. So no saddle need be crossed between them.", "centre": "Si2", "centre's_charge": 1.74, "centre's_neighbours": [{"atoms": "Si2–N5", "group": "NH₃, which leaves", "length_ang": 1.975, "bond_order": 0.43, "charge": -0.76, "hydrogen_bonds_accepted": 0}, {"atoms": "Si2–N1", "group": "NH₂", "length_ang": 1.754, "bond_order": 0.73, "charge": -1.01, "hydrogen_bonds_accepted": 1, "angle_from_the_leaving_atom": 90}, {"atoms": "Si2–N3", "group": "NH₂", "length_ang": 1.716, "bond_order": 0.83, "charge": -1.05, "hydrogen_bonds_accepted": 0, "angle_from_the_leaving_atom": 90}, {"atoms": "Si2–N4", "group": "NH₃", "length_ang": 1.972, "bond_order": 0.45, "charge": -0.77, "hydrogen_bonds_accepted": 0, "angle_from_the_leaving_atom": 179}, {"atoms": "Si2–O7", "group": "OH", "length_ang": 1.662, "bond_order": 0.72, "charge": -0.94, "hydrogen_bonds_accepted": 0, "angle_from_the_leaving_atom": 87}]}, {"point": "saddle 3", "what": "Between the two ends of its descents, Si2–N5 breaks.", "unstable_mode_per_cm": "82i", "that_mode_mostly_changes": ["Si2–N5"], "free_energy_at_25_C_kJ_per_mol": {"ωB97M-V": -52.1, "PBE0-D3(BJ)": -54.1, "r²SCAN-D4": -56.9, "LC-ωPBE-D3(BJ)": -49.9, "CCSD(T)": -49.0, "ωB97M-V in C-PCM": -59.2}, "energy_without_thermal_terms_by_ωB97M-V_kJ_per_mol": -120.0, "centre": "Si2", "centre's_charge": 1.82, "centre's_neighbours": [{"atoms": "Si2–N5", "group": "NH₃, which leaves", "length_ang": 3.105, "bond_order": 0.05, "charge": -0.87, "hydrogen_bonds_accepted": 0}, {"atoms": "Si2–N1", "group": "NH₂", "length_ang": 1.716, "bond_order": 0.8, "charge": -1.02, "hydrogen_bonds_accepted": 1, "angle_from_the_leaving_atom": 74}, {"atoms": "Si2–N3", "group": "NH₂", "length_ang": 1.692, "bond_order": 0.87, "charge": -1.05, "hydrogen_bonds_accepted": 0, "angle_from_the_leaving_atom": 79}, {"atoms": "Si2–N4", "group": "NH₃", "length_ang": 1.848, "bond_order": 0.55, "charge": -0.79, "hydrogen_bonds_accepted": 0, "angle_from_the_leaving_atom": 176}, {"atoms": "Si2–O7", "group": "OH", "length_ang": 1.626, "bond_order": 0.79, "charge": -0.92, "hydrogen_bonds_accepted": 0, "angle_from_the_leaving_atom": 79}]}, {"point": "the products' complex", "molecules": "SiH₁₀N₃O₂⁺ + NH₃ + 2 H₂O", "free_energy_at_25_C_kJ_per_mol": {"ωB97M-V": -132.9, "PBE0-D3(BJ)": -136.0, "r²SCAN-D4": -144.0, "LC-ωPBE-D3(BJ)": -136.9, "CCSD(T)": -134.4, "ωB97M-V in C-PCM": -137.0}, "energy_without_thermal_terms_by_ωB97M-V_kJ_per_mol": -216.3, "centre": "Si2", "centre's_charge": 1.79, "centre's_neighbours": [{"atoms": "Si2–N5", "group": "NH₃, which leaves", "length_ang": 3.879, "bond_order": 0, "charge": -0.83, "hydrogen_bonds_accepted": 1}, {"atoms": "Si2–N1", "group": "NH₃", "length_ang": 1.969, "bond_order": 0.45, "charge": -0.77, "hydrogen_bonds_accepted": 0}, {"atoms": "Si2–N3", "group": "NH₂", "length_ang": 1.74, "bond_order": 0.76, "charge": -1.02, "hydrogen_bonds_accepted": 1}, {"atoms": "Si2–N4", "group": "NH₃", "length_ang": 1.961, "bond_order": 0.44, "charge": -0.76, "hydrogen_bonds_accepted": 0}, {"atoms": "Si2–O6", "group": "OH", "length_ang": 1.644, "bond_order": 0.77, "charge": -0.95, "hydrogen_bonds_accepted": 0}, {"atoms": "Si2–O7", "group": "OH", "length_ang": 1.672, "bond_order": 0.7, "charge": -0.92, "hydrogen_bonds_accepted": 0}]}], "barrier": {"at_25_C_kJ_per_mol": {"ωB97M-V": 38.9, "PBE0-D3(BJ)": 39.9, "r²SCAN-D4": 41.2, "LC-ωPBE-D3(BJ)": 44.8, "CCSD(T)": 43.3, "ωB97M-V in C-PCM": 35.1}, "range_over_the_methods_kJ_per_mol": 9.7, "that_range_as_percent_of_ωB97M-V's_barrier": 25, "by_ωB97M-V_it_runs": "from intermediate 2 to saddle 3", "its_parts_by_ωB97M-V_kJ_per_mol": {"energy_in_a_vacuum": 20.2, "the_continuum": 36.1, "zero_point_energy": -12.9, "thermal_enthalpy": 2.7, "minus_T_times_entropy": -7.1}, "the_same_rise_by_the_structures'_B3LYP-D4_kJ_per_mol": 26.6}, "rates": [{"celsius": 25, "barrier_by_ωB97M-V_kJ_per_mol": 38.9, "log10_of_the_rate_per_second_with_1_mol_per_L_of_etchant": {"ωB97M-V": 6.0, "PBE0-D3(BJ)": 5.8, "r²SCAN-D4": 5.6, "LC-ωPBE-D3(BJ)": 4.9, "CCSD(T)": 5.2, "ωB97M-V in C-PCM": 6.6}}, {"celsius": 80, "barrier_by_ωB97M-V_kJ_per_mol": 37.9, "log10_of_the_rate_per_second_with_1_mol_per_L_of_etchant": {"ωB97M-V": 7.3, "PBE0-D3(BJ)": 7.1, "r²SCAN-D4": 6.9, "LC-ωPBE-D3(BJ)": 6.4, "CCSD(T)": 6.6, "ωB97M-V in C-PCM": 7.8}}, {"celsius": 160, "barrier_by_ωB97M-V_kJ_per_mol": 36.6, "log10_of_the_rate_per_second_with_1_mol_per_L_of_etchant": {"ωB97M-V": 8.5, "PBE0-D3(BJ)": 8.4, "r²SCAN-D4": 8.3, "LC-ωPBE-D3(BJ)": 7.8, "CCSD(T)": 8.0, "ωB97M-V in C-PCM": 9.0}}], "another_path": {"mechanism": "associative: the centre takes a new group, and the bond breaks afterwards", "points": ["the reactants' complex", {"point": "saddle 4", "what": "Between the two ends of its descents, Si2–O7 forms.", "unstable_mode_per_cm": "110i", "that_mode_mostly_changes": ["Si2–O7"], "free_energy_at_25_C_kJ_per_mol": {"ωB97M-V": -2.2, "PBE0-D3(BJ)": -4.9, "r²SCAN-D4": -5.2, "LC-ωPBE-D3(BJ)": -2.3, "CCSD(T)": 2.3, "ωB97M-V in C-PCM": -5.1}, "energy_without_thermal_terms_by_ωB97M-V_kJ_per_mol": -79.3, "centre": "Si2", "centre's_charge": 1.76, "centre's_neighbours": [{"atoms": "Si2–N5", "group": "NH₂, which leaves", "length_ang": 1.72, "bond_order": 0.82, "charge": -1.01, "hydrogen_bonds_accepted": 1}, {"atoms": "Si2–N1", "group": "NH₃", "length_ang": 1.907, "bond_order": 0.49, "charge": -0.77, "hydrogen_bonds_accepted": 0, "angle_from_the_leaving_atom": 94}, {"atoms": "Si2–N3", "group": "NH₂", "length_ang": 1.701, "bond_order": 0.84, "charge": -1.06, "hydrogen_bonds_accepted": 0, "angle_from_the_leaving_atom": 118}, {"atoms": "Si2–N4", "group": "NH₂", "length_ang": 1.722, "bond_order": 0.81, "charge": -1.01, "hydrogen_bonds_accepted": 1, "angle_from_the_leaving_atom": 122}, {"atoms": "Si2–O7", "group": "OH₂", "length_ang": 2.402, "bond_order": 0.17, "charge": -0.76, "hydrogen_bonds_accepted": 0, "angle_from_the_leaving_atom": 82}]}, {"point": "intermediate 3", "what": "an adduct", "molecules": "SiH₁₁N₄O⁺ + 3 H₂O", "free_energy_at_25_C_kJ_per_mol": {"ωB97M-V": -17.4, "PBE0-D3(BJ)": -23.4, "r²SCAN-D4": -26.2, "LC-ωPBE-D3(BJ)": -21.1, "CCSD(T)": -14.9, "ωB97M-V in C-PCM": -17.8}, "energy_without_thermal_terms_by_ωB97M-V_kJ_per_mol": -101.6, "note": "It's the same molecule as intermediate 1, but for its conformer and any protons away from the centre, with a like group named as the one that leaves. So no saddle need be crossed between them.", "centre": "Si2", "centre's_charge": 1.73, "centre's_neighbours": [{"atoms": "Si2–N5", "group": "NH₂, which leaves", "length_ang": 1.747, "bond_order": 0.75, "charge": -1.01, "hydrogen_bonds_accepted": 1}, {"atoms": "Si2–N1", "group": "NH₃", "length_ang": 1.963, "bond_order": 0.46, "charge": -0.76, "hydrogen_bonds_accepted": 0, "angle_from_the_leaving_atom": 92}, {"atoms": "Si2–N3", "group": "NH₂", "length_ang": 1.714, "bond_order": 0.83, "charge": -1.04, "hydrogen_bonds_accepted": 0, "angle_from_the_leaving_atom": 123}, {"atoms": "Si2–N4", "group": "NH₂", "length_ang": 1.752, "bond_order": 0.75, "charge": -1.01, "hydrogen_bonds_accepted": 1, "angle_from_the_leaving_atom": 116}, {"atoms": "Si2–O7", "group": "OH₂", "length_ang": 1.94, "bond_order": 0.38, "charge": -0.7, "hydrogen_bonds_accepted": 0, "angle_from_the_leaving_atom": 87}]}, {"point": "saddle 5", "what": "Between the two ends of its descents, H19 moves from O6 to O9, H20 moves from O7 to O6 and H25 moves from O9 to N5.", "unstable_mode_per_cm": "240i", "that_mode_mostly_changes": ["O9–H19", "O6–H19", "O7–H20"], "free_energy_at_25_C_kJ_per_mol": {"ωB97M-V": -4.8, "PBE0-D3(BJ)": -18.1, "r²SCAN-D4": -25.0, "LC-ωPBE-D3(BJ)": -11.7, "CCSD(T)": 0.2, "ωB97M-V in C-PCM": -5.3}, "energy_without_thermal_terms_by_ωB97M-V_kJ_per_mol": -84.8, "centre": "Si2", "centre's_charge": 1.72, "centre's_neighbours": [{"atoms": "Si2–N5", "group": "NH₂, which leaves", "length_ang": 1.772, "bond_order": 0.71, "charge": -1.0, "hydrogen_bonds_accepted": 1}, {"atoms": "Si2–N1", "group": "NH₃", "length_ang": 2.044, "bond_order": 0.39, "charge": -0.77, "hydrogen_bonds_accepted": 0, "angle_from_the_leaving_atom": 88}, {"atoms": "Si2–N3", "group": "NH₂", "length_ang": 1.722, "bond_order": 0.82, "charge": -1.04, "hydrogen_bonds_accepted": 0, "angle_from_the_leaving_atom": 121}, {"atoms": "Si2–N4", "group": "NH₂", "length_ang": 1.763, "bond_order": 0.72, "charge": -1.0, "hydrogen_bonds_accepted": 1, "angle_from_the_leaving_atom": 115}, {"atoms": "Si2–O7", "group": "OH", "length_ang": 1.79, "bond_order": 0.53, "charge": -0.85, "hydrogen_bonds_accepted": 1, "angle_from_the_leaving_atom": 93}], "other_changing_bonds": [{"atoms": "N5–H25", "length_ang": 1.732, "bond_order": 0.15}, {"atoms": "O6–H19", "length_ang": 1.11, "bond_order": 0.53}, {"atoms": "O6–H20", "length_ang": 1.063, "bond_order": 0.59}, {"atoms": "O7–H20", "length_ang": 1.44, "bond_order": 0.24}, {"atoms": "O9–H19", "length_ang": 1.348, "bond_order": 0.31}]}, "intermediate 2", "saddle 3", "the products' complex"], "barrier_at_25_C_kJ_per_mol": {"ωB97M-V": 38.9, "PBE0-D3(BJ)": 39.9, "r²SCAN-D4": 41.2, "LC-ωPBE-D3(BJ)": 44.8, "CCSD(T)": 43.3, "ωB97M-V in C-PCM": 35.1}}, "other_minima": [{"point": "intermediate 4", "what": "an adduct", "molecules": "SiH₁₁N₄O⁺ + 3 H₂O", "free_energy_at_25_C_kJ_per_mol": {"ωB97M-V": -90.8, "PBE0-D3(BJ)": -93.6, "r²SCAN-D4": -97.9, "LC-ωPBE-D3(BJ)": -94.3, "CCSD(T)": -92.2, "ωB97M-V in C-PCM": -94.0}, "energy_without_thermal_terms_by_ωB97M-V_kJ_per_mol": -176.4, "note": "It's the same molecule as intermediate 2, but for its conformer and any protons away from the centre, with a like group named as the one that leaves. So no saddle need be crossed between them.", "centre": "Si2", "centre's_charge": 1.74, "centre's_neighbours": [{"atoms": "Si2–N5", "group": "NH₂, which leaves", "length_ang": 1.753, "bond_order": 0.73, "charge": -1.01, "hydrogen_bonds_accepted": 1}, {"atoms": "Si2–N1", "group": "NH₃", "length_ang": 1.976, "bond_order": 0.43, "charge": -0.76, "hydrogen_bonds_accepted": 0, "angle_from_the_leaving_atom": 90}, {"atoms": "Si2–N3", "group": "NH₂", "length_ang": 1.716, "bond_order": 0.83, "charge": -1.04, "hydrogen_bonds_accepted": 0, "angle_from_the_leaving_atom": 124}, {"atoms": "Si2–N4", "group": "NH₃", "length_ang": 1.973, "bond_order": 0.45, "charge": -0.77, "hydrogen_bonds_accepted": 0, "angle_from_the_leaving_atom": 90}, {"atoms": "Si2–O7", "group": "OH", "length_ang": 1.663, "bond_order": 0.72, "charge": -0.94, "hydrogen_bonds_accepted": 0, "angle_from_the_leaving_atom": 115}]}], "net_reaction": {"about": "That bond's reaction with the neutral reagent, between separate molecules in the continuum with no explicit water, each at 1 mol/L but for water, which is pure. Against eight measured equilibria, ωB97M-V's net reactions are 28 kJ/mol (109%) too favourable for the four in which HF replaces a borate's OH, and 6 (47%) off on average for the rest.", "smiles": "N[Si](N)(N)N + O >> N + N[Si](N)(N)O", "free_energy_at_25_C_kJ_per_mol": {"ωB97M-V": -51.2, "PBE0-D3(BJ)": -48.8, "r²SCAN-D4": -53.6, "LC-ωPBE-D3(BJ)": -48.7, "CCSD(T)": -50.5, "ωB97M-V in C-PCM": -54.9}, "energy_without_thermal_terms_by_ωB97M-V_kJ_per_mol": -41.9}, "other_saddles_or_held_points": {"about": "These are the structures' own B3LYP-D4 energies, with no thermal terms, above the reactants' complex. None is on the paths above.", "list": [{"between": ["an adduct", "an adduct"], "is_a_saddle": true, "energy_kJ_per_mol": -15.8, "changing_bonds_ang": ["O–H 1.36", "O–H 1.10"]}, {"between": ["intermediate 2", "an adduct"], "is_a_saddle": true, "energy_kJ_per_mol": -13.4, "changing_bonds_ang": ["N–H 1.11", "O–H 1.20", "O–H 1.52", "O–H 1.23"]}, {"between": ["intermediate 2", "an adduct"], "is_a_saddle": true, "energy_kJ_per_mol": -11.5, "changing_bonds_ang": ["N–H 1.07", "O–H 1.27", "O–H 1.50", "O–H 1.04", "O–H 1.16"]}, {"between": ["the products' complex", "an adduct"], "is_a_saddle": true, "energy_kJ_per_mol": -7.0, "changing_bonds_ang": ["Si–N 2.84"]}, {"between": ["intermediate 4", "intermediate 3"], "is_a_saddle": true, "energy_kJ_per_mol": 24.8, "changing_bonds_ang": ["N–H 1.74", "O–H 1.36", "O–H 1.43", "O–H 1.07", "O–H 1.10"]}]}, "starts_in_the_search": 9256, "series": ["Si–NH₂, with NH₂ or OH on the centre, in which what changes is the number of OH groups on the centre", "Si–NH₂, with NH₂ or F on the centre, in which what changes is the number of F groups on the centre", "Si–NH₂, with NH₂ or NHSiH₃ on the centre, in which what changes is the number of NHSiH₃ groups on the centre", "Si(NH₂)₃ bound to N, in which what changes is the group that leaves", "Si(NH₂)₃–NH₂ with each etchant"], "structures_ang": {"the separate cluster": ["N -1.198 -1.166 0.421", "Si 0.000 -0.001 -0.001", "N 0.064 1.573 0.702", "N -0.334 0.322 -1.661", "N 1.466 -0.730 0.536", "H -1.166 -1.616 1.333", "H -2.162 -1.032 0.125", "H -0.646 2.262 0.464", "H 0.356 1.682 1.670", "H -0.529 -0.448 -2.296", "H 0.169 1.063 -2.143", "H 2.333 -0.197 0.517", "H 1.647 -1.711 0.332"], "the reactants' complex": ["N -0.524 -1.473 0.966", "Si -0.344 0.195 0.862", "N -1.908 0.900 0.782", "N 0.848 0.678 2.000", "N 0.395 0.748 -0.718", "O -3.384 -0.424 -1.278", "O 2.964 -0.390 -1.069", "O -1.172 -0.214 -2.877", "O 3.197 -0.906 1.610", "H 0.234 -2.092 1.241", "H -1.308 -1.970 0.552", "H -1.970 1.882 0.506", "H -2.513 0.751 1.592", "H 0.635 0.490 2.981", "H 1.219 1.627 1.924", "H 1.353 0.342 -0.865", "H -0.181 0.447 -1.543", "H 0.494 1.770 -0.786", "H 3.152 -0.646 -0.131", "H -4.154 0.116 -1.515", "H -2.944 0.062 -0.535", "H 2.915 -1.226 -1.556", "H -1.311 0.430 -3.587", "H -2.046 -0.289 -2.418", "H 2.409 -0.341 1.820", "H 3.946 -0.467 2.041"], "saddle 1": ["N 1.368 0.455 0.516", "Si 0.428 0.721 -0.902", "N -0.980 -0.209 -1.238", "N 0.562 2.256 -1.625", "N 1.566 -0.309 -2.033", "O 1.244 -2.192 1.566", "O -1.416 -2.220 0.772", "O -1.011 1.698 0.755", "O -2.321 -0.125 2.275", "H 2.381 0.454 0.388", "H 1.139 1.031 1.324", "H -1.009 -0.729 -2.115", "H -1.884 0.230 -1.073", "H 0.917 3.042 -1.085", "H -0.131 2.563 -2.305", "H 1.269 -0.270 -3.015", "H 1.610 -1.304 -1.777", "H 1.399 -2.123 2.520", "H 2.532 0.041 -2.018", "H 1.295 -1.259 1.229", "H -1.262 -1.594 0.022", "H -0.509 -2.357 1.131", "H -1.677 2.277 0.355", "H -1.517 1.066 1.335", "H -2.024 -0.957 1.821", "H -1.969 -0.187 3.176"], "intermediate 1": ["N 1.299 0.171 0.561", "Si 0.194 0.889 -0.591", "N -1.175 -0.099 -1.048", "N 0.368 2.494 -1.164", "N 1.260 0.174 -2.075", "O 1.196 -2.587 1.056", "O -1.540 -2.203 0.801", "O -0.829 1.578 0.904", "O -1.729 -0.165 2.552", "H 2.284 0.205 0.295", "H 1.234 0.524 1.516", "H -1.186 -0.488 -1.990", "H -2.093 0.305 -0.865", "H 0.141 3.309 -0.601", "H 0.914 2.741 -1.984", "H 0.871 0.415 -2.993", "H 1.325 -0.850 -2.046", "H 1.245 -1.614 0.832", "H 2.225 0.524 -2.072", "H 1.605 -3.040 0.303", "H -1.424 -1.523 0.083", "H -0.620 -2.530 0.933", "H -1.564 2.176 0.687", "H -1.187 0.901 1.592", "H -1.680 -1.004 2.011", "H -1.133 -0.301 3.305"], "saddle 2": ["N 1.259 0.320 0.627", "Si 0.186 0.836 -0.674", "N -1.018 -0.363 -1.180", "N 0.424 2.297 -1.552", "N 1.497 -0.069 -1.953", "O 1.116 -2.337 1.419", "O -1.524 -1.989 0.958", "O -0.930 1.577 0.514", "O -1.972 0.067 2.210", "H 2.257 0.345 0.420", "H 1.118 0.824 1.502", "H -0.858 -0.867 -2.051", "H -1.969 0.006 -1.213", "H -0.003 3.174 -1.271", "H 0.951 2.385 -2.415", "H 1.193 -0.015 -2.930", "H 1.617 -1.064 -1.741", "H 1.429 -2.368 2.335", "H 2.431 0.350 -1.919", "H 1.192 -1.372 1.145", "H -1.335 -1.493 0.092", "H -0.618 -2.285 1.238", "H -1.646 2.102 0.127", "H -1.525 0.757 1.534", "H -1.796 -0.920 1.734", "H -1.475 0.102 3.045"], "intermediate 2": ["N -0.299 1.221 1.181", "Si 0.682 0.890 -0.234", "N 2.313 1.395 -0.409", "N 1.284 -0.802 0.582", "N 0.066 2.576 -1.058", "O -0.476 -2.611 -1.638", "O -0.096 0.109 -1.478", "O -1.154 -2.499 1.006", "O -2.672 -0.249 1.058", "H 0.016 0.828 2.068", "H -0.571 2.188 1.353", "H -0.956 2.611 -1.120", "H 2.594 2.294 -0.788", "H 0.502 -1.421 0.848", "H 1.842 -0.650 1.429", "H 0.412 2.667 -2.019", "H 0.362 3.419 -0.556", "H 0.326 -3.144 -1.746", "H -1.863 0.340 1.048", "H -1.491 -3.207 1.575", "H -1.810 -1.756 1.062", "H 3.113 0.854 -0.095", "H -0.744 -2.737 -0.696", "H -0.147 -0.874 -1.519", "H -3.105 -0.100 0.203", "H 1.875 -1.343 -0.057"], "saddle 3": ["N -0.979 1.084 -0.424", "Si 0.516 0.901 0.396", "N 1.435 2.294 0.678", "N -0.032 0.446 2.102", "N 1.237 1.703 -2.516", "O -0.875 -2.243 2.197", "O 1.367 -0.396 -0.092", "O -0.074 -2.659 -0.404", "O -2.223 -1.308 -1.280", "H -1.697 1.628 0.060", "H -0.854 1.467 -1.364", "H 0.932 0.998 -3.191", "H 2.170 2.291 1.384", "H 0.740 0.512 2.779", "H -0.774 1.061 2.461", "H 2.237 1.544 -2.372", "H 1.155 2.606 -2.989", "H -0.381 -2.750 2.859", "H -1.845 -0.457 -0.929", "H -0.551 -2.569 1.325", "H -0.904 -2.308 -0.825", "H 1.697 2.875 -0.115", "H 0.194 -3.440 -0.912", "H 0.899 -1.257 -0.257", "H -3.006 -1.481 -0.735", "H -0.387 -0.542 2.164"], "the products' complex": ["N 0.080 -0.600 -1.133", "Si -0.444 0.211 0.583", "N 0.724 1.477 0.337", "N -0.903 0.963 2.334", "N -3.007 -0.305 -2.284", "O -2.025 0.351 0.154", "O 0.032 -1.156 1.421", "O 3.244 0.465 1.123", "O 2.898 -1.366 -0.915", "H -0.467 -1.441 -1.347", "H -0.053 0.033 -1.928", "H -2.624 0.266 -3.042", "H 0.624 2.348 0.857", "H -0.098 1.039 2.965", "H -1.322 1.895 2.268", "H -4.018 -0.154 -2.289", "H -2.858 -1.282 -2.552", "H -2.351 0.088 -0.768", "H 1.079 -0.888 -1.140", "H 2.344 0.848 0.942", "H 3.108 -0.788 -0.142", "H 1.011 1.700 -0.615", "H 3.181 0.081 2.011", "H 0.441 -1.885 0.934", "H 2.993 -2.272 -0.586", "H -1.590 0.370 2.811"], "saddle 4": ["N 0.723 -0.336 -2.393", "Si -0.509 -0.529 -0.949", "N -1.778 -1.370 -1.710", "N 0.565 -1.468 0.015", "N -0.697 1.164 -0.710", "O -0.584 0.828 3.077", "O -1.750 -0.619 1.105", "O 2.778 -0.071 1.143", "O 1.086 2.116 1.341", "H 0.300 0.140 -3.199", "H 1.564 0.200 -2.142", "H -2.587 -0.863 -2.064", "H -2.042 -2.296 -1.380", "H 0.166 -1.910 0.841", "H 1.130 -2.156 -0.485", "H -1.530 1.482 -0.219", "H -0.514 1.778 -1.504", "H 1.047 -1.245 -2.744", "H 0.039 1.379 2.533", "H -1.153 1.462 3.537", "H -1.392 -0.071 1.854", "H -2.667 -0.331 0.983", "H 2.024 -0.561 0.722", "H 3.459 -0.021 0.455", "H 0.511 1.851 0.581", "H 1.811 1.449 1.311"], "intermediate 3": ["N 2.112 -0.094 1.243", "Si 0.982 0.340 -0.302", "N 2.291 1.074 -1.130", "N -0.067 1.282 0.738", "N 0.541 -1.335 -0.520", "O -2.607 0.016 -1.627", "O -0.149 0.729 -1.830", "O -1.916 -0.041 2.385", "O -2.120 -1.827 0.270", "H 2.898 -0.705 0.996", "H 2.524 0.738 1.682", "H 3.244 1.071 -0.778", "H 2.257 1.296 -2.121", "H -0.715 1.912 0.267", "H 0.400 1.815 1.473", "H 1.117 -2.035 -0.054", "H 0.413 -1.629 -1.489", "H 1.588 -0.577 1.981", "H -2.559 -0.708 -0.941", "H -2.959 -0.401 -2.428", "H -0.133 1.648 -2.144", "H -1.137 0.448 -1.785", "H -1.437 -0.393 3.151", "H -1.220 0.405 1.825", "H -1.156 -1.729 0.038", "H -2.192 -1.301 1.100"], "saddle 5": ["N 0.482 -0.398 -2.338", "Si -0.705 -0.447 -0.675", "N -1.912 -1.226 -1.625", "N 0.612 -1.313 0.116", "N -0.584 1.320 -0.630", "O -0.705 0.603 2.851", "O -1.674 -0.501 0.830", "O 2.762 0.132 1.112", "O 0.867 1.994 1.588", "H 0.040 0.093 -3.122", "H 1.372 0.077 -2.162", "H -1.812 -1.479 -2.603", "H -2.731 -1.653 -1.204", "H 0.330 -1.817 0.957", "H 1.135 -1.966 -0.467", "H -1.435 1.778 -0.300", "H -0.287 1.804 -1.477", "H 0.717 -1.335 -2.681", "H 0.054 1.257 2.371", "H -1.144 0.085 2.034", "H -0.245 -0.049 3.407", "H -2.584 -0.185 0.738", "H 2.006 -0.390 0.704", "H 3.359 0.337 0.377", "H 0.396 1.836 0.702", "H 1.689 1.444 1.495"], "intermediate 4": ["N 1.316 -2.377 0.564", "Si 0.863 -0.693 -0.364", "N 2.272 -0.840 -1.331", "N 0.402 0.995 -1.275", "N -0.703 -1.351 -0.801", "O -2.006 2.124 0.101", "O 0.935 0.036 1.129", "O -2.661 -0.374 0.938", "O 0.244 2.680 1.535", "H 1.385 -3.190 -0.058", "H 2.212 -2.304 1.055", "H -0.806 -2.366 -0.803", "H 2.523 -0.191 -2.072", "H 0.292 0.875 -2.287", "H 1.129 1.707 -1.149", "H -1.137 -0.995 -1.652", "H -1.940 -0.785 0.379", "H -2.773 2.678 -0.105", "H 0.619 -2.611 1.278", "H -2.363 1.266 0.450", "H -0.646 2.623 1.110", "H 2.912 -1.627 -1.290", "H -2.386 -0.522 1.855", "H 0.722 0.990 1.245", "H 0.069 2.837 2.475", "H -0.476 1.414 -0.928"]}, "run_times": ["search by a learned potential (OrbMol-v2) plus a model of solvation (26 atoms): 886 s on 32 vCPUs (AMD EPYC).", "convergence of saddles, with the descents to their ends, by B3LYP-D4 in C-PCM water, in PySCF, 10 runs (26 atoms): 219 to 499 s each on 8 vCPUs (AMD EPYC, Intel Xeon).", "relaxation of the lowest candidates by B3LYP-D4 in C-PCM water, in PySCF, 6 runs (26 atoms): 236 to 388 s each on 8 vCPUs (AMD EPYC).", "vibrations by B3LYP-D4 in C-PCM water, in PySCF, 11 runs (26 atoms): 454 to 719 s each on 16 vCPUs (AMD EPYC, Intel Xeon).", "def2-TZVPD single points in PySCF, in four functionals in SMD water, and in ωB97M-V also in C-PCM and a vacuum, 21 runs (3 to 26 atoms): 14 to 757 s each on 4 vCPUs (AMD EPYC, Intel Xeon).", "search by a learned potential (OrbMol-v2) plus a model of solvation, 4 runs (12 to 13 atoms): 99 to 310 s each on 16 vCPUs (AMD EPYC, Intel Xeon).", "relaxation of the lowest candidates by B3LYP-D4 in C-PCM water, in PySCF, 5 runs (3 to 13 atoms): 17 to 146 s each on 4 vCPUs (AMD EPYC, Intel Xeon).", "vibrations by B3LYP-D4 in C-PCM water, in PySCF, 5 runs (3 to 13 atoms): 7 to 191 s each on 4 vCPUs (AMD EPYC, Intel Xeon).", "search by a learned potential (OrbMol-v2) plus a model of solvation, 2 runs (3 to 4 atoms): 10 to 14 s each on 4 vCPUs (AMD EPYC)."]}